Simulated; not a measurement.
{"material": "MoNi₄ on ZnO(000-1)", "family": "contacts to zinc oxide and gallium oxide", "design": {"semiconductor": "ZnO", "face": "(000-1)", "contact": "MoNi4"}, "name": "MoNi₄ on ZnO(000-1)", "semiconductor": "ZnO", "semiconductor_face": "(000-1)", "contact": "MoNi4", "contact_structure": "relaxed from COD 1523776", "contact_space_group": "I4/m", "spin": "none, so any magnetic order is left out", "terminating_element": null, "segregated_element": null, "method": "Periodic cells of alternating semiconductor and contact, each with two interfaces and its own orientation of the contact, which takes the strain. The learned potential PET-MAD chose each cell's endings and arrangement. Our DFT code then relaxed all but the semiconductor's middle in r²SCAN (PAW, 480 eV). A barrier joins r²SCAN's Fermi level to the bulk's HSE06 band edges through the electrostatic potential in that middle, with spin–orbit coupling in the valence edge. It is the named face's, and the interface energy is the mean of that face's and the opposite one's. The interface energy is against the bulk semiconductor and the strained contact, whose strain energy is the learned potential's, at the chemical potentials given, which are in the middle of any range that is left free, and against the pure element for any added atoms. That with no reservoir has each cell at the potentials that favour it least, of those that the two crystals allow. A relaxation has settled once its forces are under 0.12 eV/Å and the next step promises under 0.03 eV, or once they are under 0.35 eV/Å and two steps have gained under 0.03 eV.", "check_against_measurements": {"summary": "This method failed its comparison with measurements on such contacts. Against published electron barriers of 28 contacts on ZnO and β-Ga₂O₃, it was 0.57 eV off (root mean square), and 0.28 eV too low on average. The difference between two contacts was 0.75 eV off, which is worse than the 0.25 eV of predicting none, as it makes barriers vary with the metal far more than measured ones do. Compounds and interface energies are unchecked. That comparison came before the search was made to favour stoichiometric faces, and a rerun of most of its cases was still worse than predicting none. The calculated gaps of ZnO and β-Ga₂O₃ are only 2.50 and 4.19 eV, against a measured 3.35 (as quoted in Allen's thesis, University of Canterbury, 2008) and 4.88 (as quoted by Mock et al., Physical Review B 96, 245205, 2017), so hole barriers are probably too low. So these values are this method's, and aren't known to be a real contact's.", "properties": {}}, "notes": ["on this polar face the barrier is rough, as the potential's slope in the semiconductor's middle is followed in a straight line to the face", "every interface is clean and at 0 K; the search lets the outer 3 to 4 Å of each crystal mix, which for a reactive metal can take up most or all of the contact, as that may be only 11 Å thick", "the search is short and can miss the lowest arrangement, and the barriers have no image lowering or band bending", "the k-mesh is shifted to leave out the zone's centre, so states at a band's very edge aren't sampled; a negative barrier means that the Fermi level lies in the band, and its size is rough", "VASP supplied the band edges' small steps from the k-mesh to the true extrema, and the spin–orbit shift", "in choosing the cells, any more or less O than a stoichiometric face has was priced at whichever end of the semiconductor's range of chemical potentials favours it least", "the search could add or remove outer atoms, so the element that meets the contact needn't be the one that usually ends this face"], "caution": "Some of these results are doubtful; see the notes after them.", "electron_barrier_eV": -0.19, "hole_barrier_eV": 2.69, "hse06_band_gap_eV": 2.5, "interface_energy_J_per_m2": 2.15, "interface_energy_with_no_reservoir_J_per_m2": 2.18, "values_are": "means over the cells", "cells_without_a_result": 0, "barrier_standard_error_eV": 0.19, "barrier_standard_error_is": "from the 0.27 eV by which such a contact's cells usually scatter", "chemical_potentials_against_the_elements_eV": {"Zn": -1.64, "O": -1.64, "Mo": -0.09, "Ni": -0.02}, "cells": [{"contact_face": "(110)", "contact_strains_percent": [0.5, -4.0], "area_angstrom2": 54.5, "formula": "Mo16Ni58O54Zn54", "electron_barrier_eV": -0.35, "hole_barrier_eV": 2.85, "interface_energy_J_per_m2": 2.1, "rough_electron_barrier_at_the_opposite_face_eV": 0.52, "k_mesh": [4, 4, 1], "largest_force_eV_per_angstrom": 0.053, "relaxation_settled": true, "thickest_mixed_layer_angstrom": 0.0, "contact_atoms": 74, "contact_atoms_over_3.6_angstrom_from_the_semiconductors": 53, "structure_from_the_learned_potential": {"lattice_angstrom": [[-3.239, 5.61, 0.0], [-6.478, -5.61, 0.0], [-1.819, -2.448, 39.097]], "species": ["Ni", "Ni", "Ni", "Ni", "Ni", "Ni", "Ni", "Ni", "Mo", "Mo", "Mo", "Mo", "Ni", "Ni", "Ni", "Ni", "Ni", "Ni", "Ni", "Ni", "Zn", "Zn", "Zn", "Zn", "O", "O", "O", "Zn", "O", "O", "O", "Zn", "Zn", "Zn", "Zn", "Zn", "O", "O", "Zn", "O", "O", "O", "O", "Zn", "Zn", "Zn", "Zn", "Zn", "Zn", "Zn", "O", "O", "O", "O", "O", "O", "Zn", "Zn", "Zn", "Zn", "Zn", "Zn", "O", "O", "O", "O", "O", "O", "Zn", "Zn", "Zn", "Zn", "Zn", "Zn", "O", "O", "O", "O", "O", "O", "Zn", "Zn", "Zn", "Zn", "Zn", "Zn", "O", "O", "O", "O", "O", "O", "Zn", "Zn", "Zn", "Zn", "Zn", "Zn", "O", "O", "O", "O", "O", "O", "Zn", "Zn", "Zn", "Zn", "Zn", "Zn", "O", "O", "O", "O", "O", "O", "Zn", "Zn", "Zn", "Zn", "Zn", "Zn", "O", "O", "O", "O", "O", "O", "Ni", "Ni", "Mo", "Mo", "Mo", "Mo", "Ni", "Ni", "Ni", "Ni", "Ni", "Ni", "Ni", "Ni", "Ni", "Ni", "Ni", "Ni", "Ni", "Ni", "Ni", "Ni", "Mo", "Mo", "Mo", "Mo", "Ni", "Ni", "Ni", "Ni", "Ni", "Ni", "Ni", "Ni", "Ni", "Ni", "Ni", "Ni", "Ni", "Ni", "Ni", "Ni", "Mo", "Mo", "Mo", "Mo", "Ni", "Ni", "Ni", "Ni", "Ni", "Ni", "Ni", "Ni"], "cartesian_positions_angstrom": [[-2.064, 2.976, -15.746], [-2.073, -1.261, -15.735], [-5.29, -4.084, -15.69], [-5.293, 0.117, -15.667], [-7.539, -0.52, -14.95], [-1.092, 0.918, -14.964], [-4.272, -1.994, -14.864], [-4.336, 2.285, -14.868], [-3.357, 4.459, -14.172], [-3.318, 0.166, -14.089], [-6.553, -2.624, -14.036], [-6.552, 1.494, -13.922], [-2.341, 2.337, -13.35], [-5.46, -0.625, -13.204], [-5.58, -4.62, -13.225], [-2.419, -1.917, -13.195], [-7.815, -1.109, -12.607], [-1.372, 0.308, -12.571], [-4.554, 1.571, -12.458], [-3.577, 3.774, -11.948], [-4.906, -2.806, -11.105], [-3.227, -0.09, -10.976], [-8.067, -2.898, -10.872], [-6.391, 0.03, -10.932], [-4.791, 0.938, -10.132], [-1.567, 0.884, -10.146], [-6.479, -1.893, -10.207], [-9.494, 0.11, -10.676], [-7.919, 1.036, -10.092], [-3.446, -1.829, -10.077], [-3.252, 3.737, -9.981], [-5.047, 2.852, -10.329], [-6.48, -1.881, -8.218], [-1.602, 0.933, -8.146], [-3.33, -1.831, -8.082], [-8.046, 0.967, -8.116], [-6.446, -5.579, -7.514], [-4.903, 2.813, -7.564], [-3.22, 3.751, -8.005], [-3.213, 0.025, -7.495], [-6.458, -0.026, -7.528], [-8.074, -2.815, -7.514], [-4.9, -2.796, -7.479], [-4.843, 0.905, -8.106], [-6.474, -0.008, -5.537], [-4.873, 2.806, -5.542], [-4.872, -2.803, -5.506], [-3.231, 0.01, -5.506], [-1.608, 2.805, -5.528], [0.009, 0.011, -5.521], [-8.086, 0.934, -4.908], [-3.241, -1.864, -4.914], [-6.484, -1.863, -4.9], [-4.859, 0.942, -4.921], [-3.244, 3.737, -4.931], [-1.61, 0.941, -4.908], [-8.097, 0.935, -2.929], [-3.239, -1.87, -2.929], [-6.478, -1.87, -2.929], [-4.858, 0.935, -2.929], [-3.239, 3.74, -2.929], [-1.619, 0.935, -2.929], [-6.478, 0.0, -2.296], [-4.858, 2.805, -2.296], [-4.858, -2.805, -2.296], [-3.239, 0.0, -2.296], [-1.619, 2.805, -2.296], [0.0, 0.0, -2.296], [-6.478, 0.0, -0.316], [-4.858, 2.805, -0.316], [-4.858, -2.805, -0.316], [-3.239, 0.0, -0.316], [-1.619, 2.805, -0.316], [0.0, 0.0, -0.316], [-8.097, 0.935, 0.316], [-3.239, -1.87, 0.316], [-6.478, -1.87, 0.316], [-4.858, 0.935, 0.316], [-3.239, 3.74, 0.316], [-1.619, 0.935, 0.316], [-8.097, 0.935, 2.296], [-3.239, -1.87, 2.296], [-6.478, -1.87, 2.296], [-4.858, 0.935, 2.296], [-3.239, 3.74, 2.296], [-1.619, 0.935, 2.296], [-6.478, 0.0, 2.929], [-4.858, 2.805, 2.929], [-4.858, -2.805, 2.929], [-3.239, 0.0, 2.929], [-1.619, 2.805, 2.929], [0.0, 0.0, 2.929], [-6.465, -0.004, 4.89], [-4.866, 2.781, 4.881], [-4.861, -2.814, 4.895], [-3.226, -0.013, 4.894], [-1.629, 2.807, 4.887], [-0.01, 0.022, 4.909], [-8.078, 0.928, 5.544], [-3.233, -1.885, 5.554], [-6.482, -1.874, 5.539], [-4.842, 0.924, 5.569], [-3.26, 3.739, 5.51], [-1.639, 0.952, 5.569], [-3.305, 3.743, 7.448], [-3.225, -1.928, 7.501], [-6.502, -1.864, 7.489], [-4.793, 0.897, 7.52], [-8.029, 0.904, 7.509], [-1.677, 0.997, 7.542], [-0.017, 0.019, 7.992], [-4.882, -2.81, 8.124], [-1.678, 2.895, 8.176], [-6.396, -0.015, 8.199], [-3.221, -0.092, 8.224], [-4.85, 2.76, 8.254], [-6.528, -5.522, 9.917], [-5.004, -2.881, 10.053], [-1.838, 3.024, 10.134], [-6.264, 0.022, 10.165], [-3.112, -0.262, 10.182], [-4.821, 2.732, 10.21], [-1.671, 1.065, 10.359], [-8.04, 0.829, 10.376], [-6.529, -1.866, 10.793], [-3.469, 3.992, 10.889], [-3.342, -2.197, 10.922], [-4.579, 0.866, 10.933], [-1.496, 1.385, 12.188], [-7.914, 0.427, 12.206], [-6.896, -1.802, 12.806], [-3.655, -2.984, 12.81], [-3.577, 4.945, 12.852], [-3.822, 0.982, 12.858], [-5.962, -3.865, 13.663], [-6.012, 0.393, 13.666], [-2.696, -0.988, 13.653], [-2.604, 2.979, 13.697], [-4.961, 2.497, 14.361], [-4.986, -1.715, 14.366], [-8.208, -0.42, 14.459], [-1.662, 0.959, 14.524], [-7.246, 1.774, 15.252], [-4.02, 0.371, 15.25], [-3.946, 4.496, 15.277], [-7.192, -2.489, 15.302], [-6.218, -4.579, 16.097], [-2.985, 2.434, 16.089], [-3.013, -1.722, 16.038], [-6.252, -0.335, 16.072], [-2.01, 0.348, 16.916], [-5.273, 1.792, 16.872], [-5.254, -2.43, 16.893], [-8.482, -1.059, 16.93], [-4.271, 3.873, 17.726], [-4.288, -0.308, 17.707], [-7.514, 1.077, 17.726], [-7.5, -3.152, 17.745], [-6.519, -5.223, 18.554], [-3.288, 1.806, 18.523], [-3.296, -2.382, 18.513], [-6.528, -1.0, 18.542], [-2.315, -0.29, 19.33], [-5.561, 1.123, 19.311], [-5.549, -3.102, 19.33], [-2.304, 3.898, 19.349], [-1.315, 1.824, 20.152], [-4.569, 3.251, 20.108], [-4.575, -0.951, 20.123], [-7.804, 0.429, 20.159], [-3.588, 1.158, 20.938], [-6.832, 2.564, 20.941], [-6.819, -1.664, 20.98], [-3.577, 5.339, 20.989], [-2.613, -0.928, 21.77], [-5.853, 0.468, 21.791], [-5.838, -3.763, 21.806], [-2.587, 3.247, 21.793], [-1.603, 1.167, 22.63], [-4.858, 2.623, 22.528], [-4.872, -1.601, 22.59], [-8.094, -0.251, 22.664]]}, "structure_relaxed_in_r2scan": {"lattice_angstrom": [[-3.239, 5.61, 0.0], [-6.478, -5.61, 0.0], [-1.808, -2.405, 39.168]], "species": ["Ni", "Ni", "Ni", "Ni", "Ni", "Ni", "Ni", "Ni", "Mo", "Mo", "Mo", "Mo", "Ni", "Ni", "Ni", "Ni", "Ni", "Ni", "Ni", "Ni", "Zn", "Zn", "Zn", "Zn", "O", "O", "O", "Zn", "O", "O", "O", "Zn", "Zn", "Zn", "Zn", "Zn", "O", "O", "Zn", "O", "O", "O", "O", "Zn", "Zn", "Zn", "Zn", "Zn", "Zn", "Zn", "O", "O", "O", "O", "O", "O", "Zn", "Zn", "Zn", "Zn", "Zn", "Zn", "O", "O", "O", "O", "O", "O", "Zn", "Zn", "Zn", "Zn", "Zn", "Zn", "O", "O", "O", "O", "O", "O", "Zn", "Zn", "Zn", "Zn", "Zn", "Zn", "O", "O", "O", "O", "O", "O", "Zn", "Zn", "Zn", "Zn", "Zn", "Zn", "O", "O", "O", "O", "O", "O", "Zn", "Zn", "Zn", "Zn", "Zn", "Zn", "O", "O", "O", "O", "O", "O", "Zn", "Zn", "Zn", "Zn", "Zn", "Zn", "O", "O", "O", "O", "O", "O", "Ni", "Ni", "Mo", "Mo", "Mo", "Mo", "Ni", "Ni", "Ni", "Ni", "Ni", "Ni", "Ni", "Ni", "Ni", "Ni", "Ni", "Ni", "Ni", "Ni", "Ni", "Ni", "Mo", "Mo", "Mo", "Mo", "Ni", "Ni", "Ni", "Ni", "Ni", "Ni", "Ni", "Ni", "Ni", "Ni", "Ni", "Ni", "Ni", "Ni", "Ni", "Ni", "Mo", "Mo", "Mo", "Mo", "Ni", "Ni", "Ni", "Ni", "Ni", "Ni", "Ni", "Ni"], "cartesian_positions_angstrom": [[-2.063, 2.973, -15.77], [-2.069, -1.27, -15.755], [-5.295, -4.075, -15.731], [-5.296, 0.113, -15.689], [-7.545, -0.522, -14.998], [-1.079, 0.916, -15.011], [-4.266, -1.998, -14.857], [-4.332, 2.271, -14.88], [-3.338, 4.462, -14.198], [-3.297, 0.161, -14.11], [-6.541, -2.611, -14.07], [-6.568, 1.498, -13.966], [-2.319, 2.324, -13.347], [-5.476, -0.593, -13.238], [-5.58, -4.596, -13.23], [-2.404, -1.921, -13.229], [-7.818, -1.1, -12.644], [-1.349, 0.284, -12.618], [-4.546, 1.577, -12.504], [-3.558, 3.78, -11.989], [-4.925, -2.849, -11.125], [-3.2, -0.082, -10.987], [-8.063, -2.88, -10.89], [-6.375, -0.006, -10.943], [-4.783, 0.919, -10.136], [-1.565, 0.907, -10.136], [-6.468, -1.913, -10.191], [-9.506, 0.103, -10.683], [-7.908, 1.002, -10.091], [-3.449, -1.838, -10.108], [-3.276, 3.733, -9.989], [-5.056, 2.837, -10.407], [-6.48, -1.886, -8.23], [-1.605, 0.938, -8.166], [-3.334, -1.836, -8.128], [-8.041, 0.963, -8.136], [-6.447, -5.581, -7.51], [-4.914, 2.807, -7.548], [-3.234, 3.747, -8.035], [-3.217, 0.019, -7.496], [-6.452, -0.03, -7.515], [-8.084, -2.81, -7.505], [-4.897, -2.801, -7.472], [-4.843, 0.906, -8.138], [-6.472, -0.01, -5.546], [-4.878, 2.804, -5.553], [-4.872, -2.804, -5.516], [-3.233, 0.008, -5.523], [-1.612, 2.804, -5.536], [0.008, 0.01, -5.535], [-8.086, 0.931, -4.898], [-3.244, -1.865, -4.901], [-6.486, -1.867, -4.888], [-4.859, 0.94, -4.906], [-3.25, 3.736, -4.917], [-1.612, 0.937, -4.896], [-8.097, 0.935, -2.929], [-3.239, -1.87, -2.929], [-6.478, -1.87, -2.929], [-4.858, 0.935, -2.929], [-3.239, 3.74, -2.929], [-1.619, 0.935, -2.929], [-6.478, 0.0, -2.296], [-4.858, 2.805, -2.296], [-4.858, -2.805, -2.296], [-3.239, 0.0, -2.296], [-1.619, 2.805, -2.296], [0.0, 0.0, -2.296], [-6.478, 0.0, -0.316], [-4.858, 2.805, -0.316], [-4.858, -2.805, -0.316], [-3.239, 0.0, -0.316], [-1.619, 2.805, -0.316], [0.0, 0.0, -0.316], [-8.097, 0.935, 0.316], [-3.239, -1.87, 0.316], [-6.478, -1.87, 0.316], [-4.858, 0.935, 0.316], [-3.239, 3.74, 0.316], [-1.619, 0.935, 0.316], [-8.097, 0.935, 2.296], [-3.239, -1.87, 2.296], [-6.478, -1.87, 2.296], [-4.858, 0.935, 2.296], [-3.239, 3.74, 2.296], [-1.619, 0.935, 2.296], [-6.478, 0.0, 2.929], [-4.858, 2.805, 2.929], [-4.858, -2.805, 2.929], [-3.239, 0.0, 2.929], [-1.619, 2.805, 2.929], [0.0, 0.0, 2.929], [-6.464, -0.008, 4.894], [-4.864, 2.777, 4.884], [-4.864, -2.819, 4.9], [-3.223, -0.017, 4.898], [-1.631, 2.804, 4.893], [-0.01, 0.018, 4.917], [-8.076, 0.923, 5.535], [-3.232, -1.892, 5.537], [-6.484, -1.878, 5.529], [-4.84, 0.919, 5.556], [-3.261, 3.735, 5.506], [-1.638, 0.948, 5.564], [-3.304, 3.738, 7.457], [-3.223, -1.942, 7.494], [-6.506, -1.87, 7.491], [-4.787, 0.886, 7.519], [-8.024, 0.894, 7.513], [-1.67, 0.99, 7.553], [-0.01, 0.013, 7.979], [-4.884, -2.819, 8.099], [-1.678, 2.884, 8.169], [-6.393, -0.023, 8.178], [-3.215, -0.105, 8.194], [-4.851, 2.748, 8.23], [-6.506, -5.52, 9.918], [-5.01, -2.875, 10.038], [-1.843, 2.996, 10.148], [-6.263, 0.017, 10.168], [-3.114, -0.284, 10.168], [-4.825, 2.708, 10.203], [-1.668, 1.027, 10.354], [-8.022, 0.842, 10.369], [-6.53, -1.869, 10.756], [-3.476, 3.981, 10.833], [-3.338, -2.206, 10.886], [-4.578, 0.848, 10.888], [-1.482, 1.423, 12.183], [-7.948, 0.397, 12.209], [-6.897, -1.821, 12.793], [-3.644, -2.982, 12.796], [-3.622, 4.888, 12.839], [-3.844, 0.94, 12.86], [-5.959, -3.868, 13.662], [-6.043, 0.411, 13.653], [-2.707, -0.99, 13.674], [-2.613, 2.96, 13.677], [-4.973, 2.485, 14.36], [-4.993, -1.709, 14.356], [-8.243, -0.448, 14.423], [-1.666, 0.944, 14.522], [-7.255, 1.779, 15.261], [-4.023, 0.366, 15.264], [-3.951, 4.487, 15.289], [-7.203, -2.492, 15.295], [-6.215, -4.583, 16.098], [-2.99, 2.429, 16.092], [-3.012, -1.731, 16.067], [-6.26, -0.338, 16.068], [-2.014, 0.351, 16.918], [-5.278, 1.786, 16.89], [-5.262, -2.423, 16.898], [-8.486, -1.052, 16.93], [-4.276, 3.881, 17.739], [-4.29, -0.3, 17.728], [-7.52, 1.09, 17.734], [-7.505, -3.143, 17.747], [-6.521, -5.21, 18.558], [-3.288, 1.815, 18.535], [-3.299, -2.374, 18.534], [-6.53, -0.986, 18.549], [-2.308, -0.273, 19.356], [-5.555, 1.136, 19.344], [-5.549, -3.084, 19.35], [-2.299, 3.918, 19.364], [-1.309, 1.842, 20.174], [-4.562, 3.268, 20.129], [-4.568, -0.938, 20.157], [-7.797, 0.446, 20.185], [-3.58, 1.188, 20.963], [-6.828, 2.586, 20.972], [-6.809, -1.638, 21.002], [-3.572, 5.367, 21.002], [-2.611, -0.893, 21.791], [-5.84, 0.498, 21.833], [-5.836, -3.733, 21.85], [-2.577, 3.283, 21.813], [-1.596, 1.206, 22.649], [-4.848, 2.659, 22.543], [-4.864, -1.568, 22.627], [-8.087, -0.214, 22.686]]}}, {"contact_face": "(101)", "contact_strains_percent": [-1.1, -3.0], "area_angstrom2": 36.3, "formula": "Mo10Ni34O36Zn36", "electron_barrier_eV": -0.03, "hole_barrier_eV": 2.53, "interface_energy_J_per_m2": 2.2, "rough_electron_barrier_at_the_opposite_face_eV": -0.1, "k_mesh": [6, 4, 1], "largest_force_eV_per_angstrom": 0.089, "relaxation_settled": true, "thickest_mixed_layer_angstrom": 0.0, "contact_atoms": 44, "contact_atoms_over_3.6_angstrom_from_the_semiconductors": 30, "structure_from_the_learned_potential": {"lattice_angstrom": [[4.858, 2.805, 0.0], [-3.239, 5.61, 0.0], [0.804, -0.738, 37.38]], "species": ["Mo", "Mo", "Ni", "Ni", "Ni", "Ni", "Ni", "Ni", "Ni", "Ni", "Mo", "Mo", "Ni", "Zn", "Zn", "O", "O", "O", "O", "Zn", "Zn", "Zn", "O", "O", "O", "Zn", "O", "Zn", "Zn", "Zn", "Zn", "Zn", "Zn", "O", "O", "O", "O", "Zn", "Zn", "Zn", "Zn", "O", "O", "O", "O", "Zn", "Zn", "Zn", "Zn", "O", "O", "O", "O", "Zn", "Zn", "Zn", "Zn", "O", "O", "O", "O", "Zn", "Zn", "Zn", "Zn", "O", "O", "O", "O", "Zn", "Zn", "Zn", "Zn", "O", "O", "O", "O", "Zn", "Zn", "Zn", "Zn", "O", "O", "O", "O", "Ni", "Mo", "Mo", "Ni", "Ni", "Ni", "Ni", "Ni", "Ni", "Ni", "Ni", "Mo", "Mo", "Ni", "Ni", "Ni", "Ni", "Ni", "Ni", "Ni", "Ni", "Mo", "Mo", "Ni", "Ni", "Ni", "Ni", "Ni", "Ni", "Ni", "Ni"], "cartesian_positions_angstrom": [[-0.751, 4.534, -15.572], [3.286, 3.15, -15.588], [1.717, 7.013, -14.948], [0.896, 2.82, -14.928], [-0.677, 6.689, -14.424], [3.334, 5.301, -14.281], [0.952, 4.998, -13.623], [0.072, 0.79, -13.758], [-1.503, 4.63, -13.08], [2.593, 3.29, -13.034], [0.993, 7.166, -12.576], [0.164, 2.995, -12.524], [1.793, 1.191, -12.267], [2.662, 5.316, -11.377], [4.885, 3.295, -10.706], [1.404, 6.632, -10.445], [0.168, 3.534, -10.309], [-1.528, 6.446, -9.786], [3.261, 4.009, -9.929], [-0.243, 5.337, -10.818], [1.999, 2.685, -10.45], [3.233, 3.828, -7.963], [0.094, 5.541, -7.551], [1.614, 2.81, -7.495], [4.811, 2.771, -7.495], [-1.591, 6.488, -7.844], [-1.649, 2.926, -7.543], [1.593, 6.576, -8.299], [0.008, 3.684, -8.234], [-1.628, 2.847, -5.544], [0.038, 5.585, -5.544], [-0.017, -0.013, -5.492], [1.613, 2.815, -5.492], [1.613, 6.544, -4.903], [1.637, 0.921, -4.947], [3.237, 3.773, -4.93], [-0.005, 3.738, -4.908], [1.619, 6.545, -2.929], [1.619, 0.935, -2.929], [3.239, 3.74, -2.929], [0.0, 3.74, -2.929], [-1.619, 2.805, -2.296], [0.0, 5.61, -2.296], [0.0, 0.0, -2.296], [1.619, 2.805, -2.296], [-1.619, 2.805, -0.316], [0.0, 5.61, -0.316], [0.0, 0.0, -0.316], [1.619, 2.805, -0.316], [1.619, 6.545, 0.316], [1.619, 0.935, 0.316], [3.239, 3.74, 0.316], [0.0, 3.74, 0.316], [1.619, 6.545, 2.296], [1.619, 0.935, 2.296], [3.239, 3.74, 2.296], [0.0, 3.74, 2.296], [-1.619, 2.805, 2.929], [0.0, 5.61, 2.929], [0.0, 0.0, 2.929], [1.619, 2.805, 2.929], [-1.624, 2.804, 4.893], [0.008, 5.597, 4.885], [-0.011, -0.005, 4.902], [1.621, 2.805, 4.903], [1.613, 6.537, 5.556], [1.628, 0.923, 5.518], [3.236, 3.748, 5.556], [-0.006, 3.737, 5.55], [-1.576, 6.5, 7.466], [-0.024, 3.734, 7.507], [1.6, 6.522, 7.516], [3.232, 3.777, 7.525], [1.605, 2.776, 8.074], [1.629, 8.412, 8.087], [0.013, 5.579, 8.246], [-1.634, 2.839, 8.228], [1.64, 2.63, 9.997], [0.064, 0.092, 10.023], [-0.017, 5.536, 10.226], [3.184, 5.641, 10.209], [3.206, 3.722, 10.447], [-1.595, 6.477, 10.803], [1.57, 6.653, 10.819], [0.059, 3.622, 10.849], [2.926, 3.394, 12.256], [1.338, 7.138, 12.749], [0.444, 3.075, 12.759], [2.1, 1.28, 13.152], [2.964, 5.481, 13.363], [0.521, 5.183, 13.882], [-0.23, 0.955, 13.899], [-1.851, 4.857, 14.438], [2.182, 3.447, 14.508], [0.573, 7.351, 15.13], [-0.226, 3.159, 15.143], [1.434, 1.391, 15.713], [2.234, 5.614, 15.766], [3.883, 3.879, 16.339], [-0.173, 5.28, 16.337], [-2.586, 4.971, 16.949], [1.463, 3.56, 16.957], [-0.922, 3.256, 17.56], [3.127, 1.851, 17.557], [0.708, 1.539, 18.167], [1.515, 5.744, 18.175], [-0.887, 5.417, 18.777], [3.164, 4.011, 18.78], [1.573, 7.883, 19.374], [0.763, 3.675, 19.381], [-1.651, 3.365, 20.006], [2.388, 1.966, 20.003], [0.01, 1.648, 20.6], [0.826, 5.855, 20.581], [-1.599, 5.546, 21.21], [2.451, 4.147, 21.243]]}, "structure_relaxed_in_r2scan": {"lattice_angstrom": [[4.858, 2.805, 0.0], [-3.239, 5.61, 0.0], [0.831, -0.733, 37.42]], "species": ["Mo", "Mo", "Ni", "Ni", "Ni", "Ni", "Ni", "Ni", "Ni", "Ni", "Mo", "Mo", "Ni", "Zn", "Zn", "O", "O", "O", "O", "Zn", "Zn", "Zn", "O", "O", "O", "Zn", "O", "Zn", "Zn", "Zn", "Zn", "Zn", "Zn", "O", "O", "O", "O", "Zn", "Zn", "Zn", "Zn", "O", "O", "O", "O", "Zn", "Zn", "Zn", "Zn", "O", "O", "O", "O", "Zn", "Zn", "Zn", "Zn", "O", "O", "O", "O", "Zn", "Zn", "Zn", "Zn", "O", "O", "O", "O", "Zn", "Zn", "Zn", "Zn", "O", "O", "O", "O", "Zn", "Zn", "Zn", "Zn", "O", "O", "O", "O", "Ni", "Mo", "Mo", "Ni", "Ni", "Ni", "Ni", "Ni", "Ni", "Ni", "Ni", "Mo", "Mo", "Ni", "Ni", "Ni", "Ni", "Ni", "Ni", "Ni", "Ni", "Mo", "Mo", "Ni", "Ni", "Ni", "Ni", "Ni", "Ni", "Ni", "Ni"], "cartesian_positions_angstrom": [[-0.729, 4.52, -15.578], [3.307, 3.153, -15.587], [1.746, 7.032, -14.927], [0.907, 2.794, -14.884], [-0.622, 6.674, -14.463], [3.362, 5.324, -14.253], [0.981, 5.0, -13.652], [0.046, 0.759, -13.753], [-1.523, 4.655, -13.057], [2.618, 3.273, -13.048], [0.988, 7.119, -12.484], [0.188, 3.072, -12.48], [1.796, 1.233, -12.35], [2.56, 5.19, -11.471], [4.894, 3.536, -10.808], [1.339, 6.559, -10.495], [0.209, 3.514, -10.32], [-1.586, 6.394, -9.7], [3.23, 4.018, -9.945], [-0.433, 5.284, -10.832], [2.081, 2.586, -10.485], [3.228, 3.829, -7.996], [0.12, 5.526, -7.546], [1.61, 2.807, -7.476], [4.779, 2.742, -7.478], [-1.598, 6.466, -7.801], [-1.649, 2.942, -7.568], [1.582, 6.577, -8.389], [0.026, 3.678, -8.285], [-1.628, 2.856, -5.584], [0.054, 5.577, -5.565], [-0.028, -0.024, -5.5], [1.614, 2.817, -5.497], [1.619, 6.537, -4.887], [1.64, 0.912, -4.942], [3.236, 3.782, -4.92], [-0.008, 3.733, -4.896], [1.619, 6.545, -2.929], [1.619, 0.935, -2.929], [3.239, 3.74, -2.929], [0.0, 3.74, -2.929], [-1.619, 2.805, -2.296], [0.0, 5.61, -2.296], [0.0, 0.0, -2.296], [1.619, 2.805, -2.296], [-1.619, 2.805, -0.316], [0.0, 5.61, -0.316], [0.0, 0.0, -0.316], [1.619, 2.805, -0.316], [1.619, 6.545, 0.316], [1.619, 0.935, 0.316], [3.239, 3.74, 0.316], [0.0, 3.74, 0.316], [1.619, 6.545, 2.296], [1.619, 0.935, 2.296], [3.239, 3.74, 2.296], [0.0, 3.74, 2.296], [-1.619, 2.805, 2.929], [0.0, 5.61, 2.929], [0.0, 0.0, 2.929], [1.619, 2.805, 2.929], [-1.631, 2.805, 4.897], [-0.003, 5.6, 4.892], [-0.012, -0.002, 4.914], [1.614, 2.799, 4.913], [1.608, 6.536, 5.535], [1.623, 0.922, 5.524], [3.228, 3.749, 5.536], [-0.014, 3.737, 5.531], [-1.59, 6.498, 7.497], [-0.036, 3.739, 7.5], [1.586, 6.518, 7.506], [3.212, 3.778, 7.517], [1.589, 2.783, 8.051], [1.599, 8.404, 8.053], [0.01, 5.574, 8.226], [-1.645, 2.839, 8.202], [1.607, 2.671, 9.995], [0.002, 0.073, 10.004], [-0.044, 5.55, 10.242], [3.175, 5.657, 10.196], [3.175, 3.741, 10.458], [-1.648, 6.484, 10.658], [1.559, 6.642, 10.817], [0.028, 3.639, 10.852], [2.899, 3.388, 12.277], [1.339, 7.118, 12.763], [0.454, 3.061, 12.764], [2.142, 1.296, 13.294], [2.978, 5.45, 13.431], [0.537, 5.184, 13.914], [-0.217, 0.957, 13.918], [-1.855, 4.854, 14.451], [2.184, 3.45, 14.532], [0.608, 7.361, 15.166], [-0.206, 3.157, 15.153], [1.444, 1.401, 15.763], [2.241, 5.631, 15.8], [3.89, 3.887, 16.37], [-0.164, 5.279, 16.36], [-2.553, 4.988, 16.982], [1.49, 3.576, 16.99], [-0.914, 3.256, 17.581], [3.138, 1.849, 17.583], [0.735, 1.545, 18.207], [1.547, 5.752, 18.201], [-0.856, 5.422, 18.814], [3.188, 4.016, 18.822], [1.601, 7.891, 19.408], [0.787, 3.674, 19.418], [-1.604, 3.376, 20.049], [2.434, 1.976, 20.052], [0.036, 1.644, 20.647], [0.867, 5.852, 20.596], [-1.548, 5.548, 21.248], [2.493, 4.158, 21.29]]}}], "notes_on_the_results": {"notes": ["at electron barriers under 0.37 eV the Fermi level is inside r²SCAN's own conduction band, whose electrons may hold the barrier up"]}, "run_times": ["structure search with the learned potential PET-MAD, 2 runs (116 to 182 atoms): 680 to 1,284 s each on 16 vCPUs (AMD EPYC).", "r²SCAN relaxation in our DFT code, 2 runs (116 to 182 atoms): 217 to 357 s each on 16 vCPUs (AMD EPYC).", "r²SCAN single point in our DFT code (182 atoms): 1,704 s on 16 vCPUs (AMD EPYC).", "r²SCAN single point in our DFT code (116 atoms): 195 s on 16 vCPUs (AMD EPYC)."]}